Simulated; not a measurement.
{"formula": "LiCoO2", "space_group": "R-3m", "property": "the paramagnet's gap, local moments and mass enhancement, from its d electrons' repulsion", "method": {"name": "DFT+DMFT, starting from the crystal as relaxed in r²SCAN+U (U = 2.3 eV on Co)", "program": "w2dynamics 1.1.5; Quantum ESPRESSO 7.5; TRIQS 4.0.2", "settings": {"double_counting": "following", "bands": "pbesol", "kelvin": 600, "anion_u": true}, "run_in": "PBEsol+DMFT at 600 K", "in_general": "Dynamical mean-field theory solves open d shells' density–density repulsion by quantum Monte Carlo, without magnetic order, spin–orbit coupling or correlations between atoms. It starts from DFT, with a fixed U lowering anions' p levels. U is from linear response (±0.5 eV), and J 70% of the atom's. Gaps are mostly within 1 eV of measurement (Fe₂O₃'s is nearly doubled), γ within about threefold. Some Mott insulators stay metallic. This calculation starts from PBEsol's bands. In our tests its gaps on r²SCAN's and PBEsol's bands differed by up to about 0.8 eV, either way. On r²SCAN's its γ was lower in 9 of 10 metals, typically by 15%, and so further below measurement in 8. On r²SCAN's bands over a third of the high-spin oxides of Mn, Fe and Co didn't settle, and so got no values. On PBEsol's, the fluoride MnF₂'s gap is 2 to 4 eV too narrow. Quantum ESPRESSO gives the bands and U. TRIQS gives the orbitals and lattice sums, and w2dynamics the Monte Carlo, which TRIQS repeats. Our own scripts run the loop, fit the self-energy, and derive gaps, masses and γ."}, "notes": ["DFT+DMFT of the paramagnet at 600 K, by w2dynamics and TRIQS on Quantum ESPRESSO's PBEsol bands without spin. The p levels are lowered by a fixed U, from linear response in other compounds: 8 eV on O. The d shells have U from linear response and J at 70% of the free atom's: 7.6 and 0.88 eV for Co."], "values": {"paramagnet's_state_by_DMFT_(insulator_semimetal_bad_metal_damped_metal_or_Fermi_liquid)": null, "paramagnet's_gap_by_DMFT_in_eV": null, "magnetic_ions'_share_of_the_states_at_the_poorer_edge_of_the_gap_by_DMFT_taken_as_0_if_there_is_no_gap_or_a_wide_band_sets_it_in_%": null, "mass_enhancement_by_DMFT": null, "electronic_heat_capacity_coefficient_γ_by_DMFT_per_formula_unit_in_mJ/(mol_K²)": null, "paramagnet's_largest_lasting_local_moment_along_one_axis_by_DMFT_in_μB": null, "largest_instantaneous_local_moment_along_one_axis_by_DMFT_in_μB": null}, "structure": {"cell": {"a": 2.807, "c": 14.002}, "sites": [["Li", "3a", 0, 0, 0], ["Co", "3b", 0, 0, 0.5], ["O", "6c", 0, 0, 0.2398]], "relaxed_in": "r²SCAN+U (U = 2.3 eV on Co)", "starting_structure": "a measured one from the Crystallography Open Database"}, "notes_on_the_results": {"notes": ["The paramagnet is an insulator, with a gap of 2.7 eV, where the bands have a gap of 1.0 eV. In their nearest 0.5 eV, the main bodies of states are 86% Co d on the filled side and 96% Co d on the empty one.", "The ground state has only 0.0 μB on Co, so its atoms were relaxed for a lower spin state than this one. Either may be wrong: the anions' U favours high spins, and on PBEsol's bands gives one to the low-spin LiCoO₂. So the numbers here are in doubt, and none counts as a result.", "Co's d shell holds 6.33 electrons with its share of the bonds (7.15 in the bands), and that number fluctuates by ±0.52. Electrons in each orbital, lowest level first (x lies along a, and z at right angles to a and b): t₂g 1.41 × 2; t₂g (dz²) 1.26; eg 1.13 × 2.", "Co's moment is 3.69 μB at any instant, as a root mean square along one axis, and 3.66 μB of that lasts rather than being screened. Its d states peak at about −2.1, +1.6 and +2.7 eV from the middle of the gap. Peaks that lie over 1 eV away are rough, and may merge. A broad band may give none, though it holds many states. The gap is found from a self-energy that is continued from imaginary frequencies, so gaps that differ by under about 0.4 eV may differ only by noise."]}, "run_times": {"this_calculation": ["Quantum ESPRESSO, DFPT@PBEsol linear-response Hubbard U with its ground state (4 atoms, 1 perturbed atom, coarse k- and q-meshes): 2.7 min on 16 vCPUs (AMD EPYC)."]}}